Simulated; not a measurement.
{"material": "amorphous Sn₅₃Zn₄₇ oxide", "family": "amorphous oxide semiconductors", "design": {"base": "Zn", "second": "Sn", "second_percent": 53, "third": null, "third_percent": 0, "fourth": null, "fourth_percent": 0}, "nominal_atomic_percent": {"O": 60.47, "Sn": 20.95, "Zn": 18.58}, "method": "One cell of this glass, which learned potentials quenched from the melt and DFT then relaxed. One cell's values scatter about the glass's. Springs kept the hot anions from pairing. So fast a quench leaves more disorder than a real glass has, and the composition may really crystallise or unmix. VASP then calculated the cells in r²SCAN+rVV10 at one k-point, without spin. A cell counts as relaxed if no force is over 0.15 eV/Å. A learned potential proposes how the ions follow a strain or a field, and directions in which it slides are pinned. That can leave one cell's modulus a fifth too high. The moduli are Voigt's averages, an upper bound. Neighbours are counted within 1.32 times the cation's usual distance to its three nearest anions, and their means are over the cations. The mean bond length averages each kind of bond's median. The formation energy is from the elements' crystals and molecules, whose runs had their own cutoff and k-meshes, with no correction. The electrons' responses are plain r²SCAN's. ε∞ is from our DFT code, by perturbation theory on a 3×3×3 mesh, with the cells as VASP had relaxed them. The ions' part of κ is VASP's, with Born charges from a finite field at one k-point. The spectrum is VASP's, of independent electrons on a 3×3×3 mesh, with the empty bands raised by HSE06's shift. Tauc's line is fitted where α is 30,000 to 200,000 per cm, and no gap is given where it ends well below the cells' lowest transitions. The index is at 633 nm, from our DFT code's ε∞, with that spectrum's dispersion.", "check_against_measurements": {"summary": "Against measurements on dense films and bulk glasses of oxides and oxynitrides, this method's mean error, and its root-mean-square error in a change, were: density 1% low and 5% (45 cases); Young's modulus 18% low and 21% (29 cases); index 1% high and 3% (34 cases); dielectric constant κ 3% low and 37% (76 cases); Tauc gap 13% low and 23% (31 cases, and 1 with no value). Over amorphous materials of all sorts, they were 1% high and 2% for 50 bond lengths, and 1% high and 13% for 53 coordination numbers. No formation energy or thermal conductivity was compared. Those cases had ε∞ from VASP's finite field at one k-point, so the index and κ with our DFT code's ε∞ haven't been compared with measurements.", "properties": {"density": {"bar": "met", "least_change_taken_as_resolved": "12%"}, "Young's modulus": {"bar": "missed, with an error in a change of 21% (23% among films), against a bar of 11% and 64% for predicting no change", "least_change_taken_as_resolved": "26%"}, "refractive index": {"bar": "missed, with an error in a change of 4.1% among films, against a bar of 3.5% and 19% for predicting no change", "least_change_taken_as_resolved": "7%"}, "dielectric constant κ": {"bar": "missed, with an error in a change of 37% (45% among films), against a bar of 15% and 90% for predicting no change", "least_change_taken_as_resolved": "57%"}, "mean bond length": {"bar": "missed, with an error in a change of 2.7% among films, against a bar of 2% and 22% for predicting no change", "least_change_taken_as_resolved": "4%"}, "mean coordination number": {"bar": "missed, with an error in a change of 13% (15% among films), against a bar of 10% and 69% for predicting no change", "least_change_taken_as_resolved": "17%"}}}, "atoms_in_the_cell": {"O": 61, "Sn": 21, "Zn": 19}, "density_g_per_cm3": 6.23, "youngs_modulus_gpa": 108.303, "mean_coordination": 5.05, "mean_bond_length_angstrom": 2.034, "formation_energy_ev_per_atom": -1.703, "static_dielectric_constant": 15.487, "refractive_index": 2.119, "bulk_modulus_gpa": 115.45, "shear_modulus_gpa": 40.302, "electronic_dielectric_constant": 4.253, "hse06_gap_between_levels_at_gamma_ev": 2.264, "failures": [], "structure_from_the_learned_potential": {"cubic_cell_side_angstrom": 10.81, "positions_angstrom": {"O": [[8.281, 4.206, 7.335], [0.262, 0.186, 0.109], [8.484, 8.653, 8.086], [5.591, 7.355, 3.105], [6.023, 10.248, 6.961], [6.024, 2.066, 0.254], [7.602, 4.398, 1.673], [2.315, 0.264, 1.632], [3.258, 7.962, 1.972], [9.36, 0.352, 8.052], [0.735, 9.268, 8.045], [4.808, 1.058, 4.283], [2.993, 9.836, 9.965], [8.478, 3.25, 9.747], [8.969, 8.625, 10.779], [4.288, 9.16, 4.812], [10.152, 6.24, 7.491], [5.79, 10.148, 1.647], [3.772, 7.145, 9.791], [1.621, 2.521, 0.382], [10.289, 1.96, 6.168], [1.328, 7.784, 10.676], [9.952, 9.699, 5.825], [0.178, 3.873, 8.392], [1.448, 2.844, 3.259], [3.914, 1.611, 9.563], [3.286, 4.787, 1.039], [1.604, 0.522, 5.439], [6.423, 7.483, 0.438], [4.447, 6.616, 5.587], [6.82, 1.842, 7.914], [2.894, 4.038, 9.308], [10.297, 0.479, 3.306], [10.532, 5.917, 2.21], [7.093, 1.991, 2.682], [6.396, 3.258, 5.455], [0.197, 8.551, 2.144], [8.231, 9.118, 2.953], [1.593, 8.073, 4.473], [2.261, 6.512, 7.65], [0.108, 5.037, 5.232], [6.183, 9.778, 9.62], [4.865, 4.35, 3.661], [2.434, 5.703, 3.617], [4.017, 2.443, 1.792], [3.622, 9.095, 7.483], [9.858, 2.635, 1.507], [2.22, 3.635, 6.307], [1.599, 1.32, 8.304], [8.032, 6.204, 9.744], [5.624, 4.587, 9.939], [9.58, 7.448, 4.414], [4.102, 1.221, 6.82], [7.755, 0.669, 5.37], [7.126, 8.38, 5.646], [4.731, 4.129, 7.45], [8.894, 3.517, 4.071], [8.189, 0.536, 0.127], [7.453, 5.628, 4.477], [10.577, 5.497, 10.469], [5.872, 7.157, 7.99]], "Sn": [[1.029, 5.126, 7.055], [7.412, 7.525, 3.9], [7.088, 7.977, 9.403], [3.597, 7.479, 3.945], [2.085, 0.763, 10.237], [9.322, 4.971, 8.936], [7.993, 2.47, 0.744], [0.541, 6.501, 3.934], [6.885, 3.855, 3.585], [8.035, 9.981, 6.675], [0.394, 0.258, 7.008], [2.356, 8.215, 8.813], [5.33, 1.056, 2.362], [5.197, 8.314, 6.472], [10.341, 7.28, 0.618], [0.631, 1.418, 1.858], [3.091, 3.95, 2.84], [3.196, 2.68, 7.808], [5.952, 1.387, 6.025], [10.122, 9.34, 3.774], [4.297, 3.3, 10.732]], "Zn": [[1.099, 4.049, 10.176], [3.371, 10.761, 5.268], [2.93, 6.591, 0.566], [6.672, 0.821, 9.588], [10.211, 8.086, 7.301], [1.119, 2.452, 5.15], [6.775, 5.59, 0.363], [8.887, 2.287, 7.716], [4.956, 4.758, 5.641], [9.59, 10.376, 9.878], [9.185, 1.655, 4.513], [7.678, 9.753, 1.187], [4.542, 10.328, 8.699], [6.531, 3.782, 8.27], [9.678, 4.272, 2.448], [1.886, 9.238, 1.31], [4.369, 5.768, 8.595], [8.924, 4.853, 5.621], [5.093, 8.37, 1.434]]}}, "structure_relaxed_by_dft": {"cubic_cell_side_angstrom": 10.789, "positions_angstrom": {"O": [[8.261, 4.212, 7.322], [0.281, 0.169, 0.121], [8.46, 8.619, 8.055], [5.567, 7.328, 3.084], [6.006, 10.23, 6.955], [6.017, 2.063, 0.237], [7.592, 4.387, 1.67], [2.341, 0.276, 1.651], [3.234, 7.94, 1.964], [9.337, 0.341, 8.039], [0.741, 9.263, 8.041], [4.79, 1.063, 4.284], [3.002, 9.819, 9.96], [8.461, 3.233, 9.723], [8.964, 8.598, 10.738], [4.281, 9.149, 4.791], [10.155, 6.239, 7.506], [5.751, 10.118, 1.642], [3.783, 7.146, 9.783], [1.625, 2.517, 0.381], [10.256, 1.959, 6.158], [1.322, 7.763, 10.642], [9.934, 9.67, 5.812], [0.178, 3.856, 8.371], [1.43, 2.853, 3.249], [3.912, 1.61, 9.539], [3.271, 4.774, 1.037], [1.593, 0.529, 5.424], [6.448, 7.496, 0.46], [4.426, 6.602, 5.581], [6.814, 1.84, 7.891], [2.89, 4.039, 9.29], [10.285, 0.478, 3.301], [10.503, 5.918, 2.212], [7.07, 1.974, 2.677], [6.399, 3.25, 5.445], [0.2, 8.538, 2.137], [8.21, 9.093, 2.931], [1.595, 8.057, 4.49], [2.277, 6.491, 7.653], [0.102, 5.024, 5.23], [6.182, 9.758, 9.602], [4.859, 4.344, 3.653], [2.422, 5.694, 3.604], [4.019, 2.45, 1.793], [3.606, 9.09, 7.462], [9.844, 2.62, 1.498], [2.216, 3.631, 6.288], [1.595, 1.318, 8.289], [7.987, 6.169, 9.707], [5.608, 4.595, 9.932], [9.553, 7.425, 4.407], [4.093, 1.208, 6.815], [7.733, 0.654, 5.34], [7.101, 8.371, 5.62], [4.727, 4.107, 7.437], [8.881, 3.51, 4.054], [8.186, 0.527, 0.138], [7.417, 5.615, 4.479], [10.547, 5.474, 10.46], [5.853, 7.141, 7.965]], "Sn": [[1.032, 5.12, 7.045], [7.383, 7.506, 3.882], [7.071, 7.951, 9.376], [3.588, 7.463, 3.933], [2.091, 0.764, 10.215], [9.304, 4.956, 8.92], [7.978, 2.46, 0.744], [0.538, 6.49, 3.938], [6.874, 3.843, 3.574], [8.016, 9.957, 6.656], [0.39, 0.26, 6.992], [2.363, 8.208, 8.801], [5.302, 1.042, 2.366], [5.178, 8.303, 6.454], [10.326, 7.266, 0.616], [0.642, 1.413, 1.86], [3.084, 3.943, 2.841], [3.19, 2.678, 7.787], [5.94, 1.386, 6.014], [10.093, 9.318, 3.76], [4.293, 3.296, 10.711]], "Zn": [[1.094, 4.045, 10.161], [3.357, 10.736, 5.281], [2.908, 6.568, 0.56], [6.689, 0.816, 9.557], [10.196, 8.079, 7.289], [1.098, 2.463, 5.135], [6.759, 5.593, 0.385], [8.874, 2.284, 7.692], [4.98, 4.757, 5.633], [9.588, 10.35, 9.863], [9.157, 1.65, 4.486], [7.635, 9.713, 1.163], [4.543, 10.332, 8.675], [6.527, 3.784, 8.276], [9.679, 4.259, 2.438], [1.887, 9.232, 1.305], [4.338, 5.753, 8.571], [8.893, 4.841, 5.608], [5.055, 8.348, 1.402]]}}, "run_times": ["melt and quench on the learned potential PET-MAD-S 1.6, 6 runs (99 to 101 atoms): 5,002 to 11,891 s each on 4 vCPUs (AMD EPYC, Intel Xeon).", "r²SCAN response to a field in our DFT code, 4 runs (99 to 101 atoms): 26 to 30 s each on one H100."]}